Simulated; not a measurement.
{"formula": "V9Mo2", "space_group": "C2/m", "property": "magnetic moments under pressure", "method": {"name": "r²SCAN, from cells of slightly less and more volume with the shape and atoms relaxed, at 0 K", "program": "dft", "known_error": "In our tests of r²SCAN on three strongly magnetic metals, the net moment's fall with pressure was within 12% of the measured one in two of them, but three times too small in YFe₂, and in 29 crystals whose d ln m/d ln V was 1 or more, another meta-GGA found no magnetic order in half, and typically differed by a factor of two in the rest."}, "caution": "The crystal's structure or ground state is in some doubt; see the notes after the results.", "structure": {"cell": {"a": 12.427, "b": 4.29, "c": 6.494, "beta": 119.82}, "sites": [["V", "2a", 0, 0, 0], ["V", "4i", 0.0887, 0, 0.4527], ["V", "4i", 0.1802, 0, 0.9159], ["V", "4i", 0.3644, 0, 0.8171], ["V", "4i", 0.4524, 0, 0.268], ["Mo", "4i", 0.274, 0, 0.3599]], "relaxed_in": "r²SCAN", "starting_structure": "a guess, made by putting other elements into another crystal's structure, and relaxing or resizing it with learned potentials"}, "values": {"log_moment_slope_with_log_volume": null, "hydrostatic_bulk_modulus_GPa": 198}, "ground_state": {"method": "r²SCAN", "program": "dft", "energy_above_hull_meV_per_atom": 10, "magnetic_order": "ferromagnetic", "kind_of_order_is_decided_in_this_method": false}, "notes_on_the_results": {"notes": ["With 2% less and more volume (steps of 0.02 in ln V), and the shape and atoms relaxed, in the same magnetic order, the pressure changes by +4.17 and −3.73 GPa, which is a bulk modulus of 198 GPa. Each 1% of volume changes a by 0.35%, b by 0.27% and c by 0.41%, and the angles too.", "The moments are lost when squeezed, so no slope is given. From the squeezed cell to the stretched one, the integral of the spin density's size is 0.000, 0.107 and 0.192 μB per atom.", "The remaining notes are on the crystal's structure and ground state.", "The magnetic order is undecided, since the lowest states are too close to rank with confidence. DFT often gives a metal weak moments that the real one lacks, so this one's may not be real."]}, "run_times": {"this_property": ["r²SCAN relaxation in a fixed cell, 11 runs (11 atoms, 640 k-points, spin-polarised): from 63 s (1 step) to 3.6 min (4 steps) on 16 vCPUs, summing to 27 min."]}}